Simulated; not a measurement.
{"formula": "Rb3Mg2SnCl9", "space_group": "P-3m1", "property": "band gap", "method": {"name": "HSE06, without phonons or spin–orbit coupling, but for the values that name the coupling", "program": "dft"}, "notes": ["The change that spin–orbit coupling makes to the gap is from HSE06 made self-consistent with it."], "structure": {"cell": {"a": 7.248, "c": 8.997}, "sites": [["Rb", "1a", 0, 0, 0], ["Rb", "2d", "1/3", "2/3", 0.3273], ["Mg", "2d", "1/3", "2/3", 0.8475], ["Sn", "1b", 0, 0, 0.5], ["Cl", "3e", 0.5, 0, 0], ["Cl", "6i", 0.1748, 0.8252, 0.6842]], "relaxed_in": "r²SCAN+rVV10", "starting_structure": "a calculated one from the Alexandria database"}, "values": {"band_gap_eV": 4.03, "gap_type": "indirect", "valence_top_at": "H", "conduction_bottom_at": "A", "least_direct_gap_eV": 4.46, "least_direct_gap_at": "M", "band_gap_with_spin_orbit_eV": 3.96, "least_direct_gap_with_spin_orbit_eV": 4.4}, "ground_state": {"method": "r²SCAN+rVV10", "program": "dft", "energy_above_hull_meV_per_atom": 33, "band_gap_eV": 3.58, "band_gap_with_spin_orbit_eV": 3.5, "magnetic_order": "none"}, "notes_on_the_results": {"on_the_method": {"known_error": "In our tests on ten ionic halides to which it gave 4 to 6 eV, HSE06 was 1.1 to 2.6 eV narrower than the measured band gap."}}, "run_times": {"this_property": ["HSE06 single point with band energies, 2 runs (15 atoms, 18 k-points): 10 s (bands at 1 k-point) and 28 s (bands at 2 k-points) on 16 vCPUs (Intel Xeon).", "HSE06+SOC single point with band energies (15 atoms, 18 k-points, bands at 1 k-point): 1.8 min on 32 vCPUs (Intel Xeon).", "Together these used 69 vCPU-minutes."]}}